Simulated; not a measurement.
{"reaction": "[Ga(H₂O)₆]³⁺ + C₆H₅O₇³⁻ ⇌ [Ga(C₆H₅O₇)(H₂O)₃] + 3 H₂O", "what": "Binding of C₆H₅O₇³⁻, to give Ga(III) with 1 × citrate, at a net charge of 0", "ligand": {"name": "citrate", "as_a_neutral_molecule": "C₆H₈O₇", "SMILES_without_its_movable_protons,_and_with_its_donors_numbered": "[O-:1]C(CC([O-:4])=[O:5])(CC([O-:6])=[O:7])C([O-:2])=[O:3]"}, "about": "An equilibrium in water at 25 °C and infinite dilution, of the sort that decides what wet etches, cleans and polishes dissolve and keep in solution. A complex here has one central atom, and is given in its lowest form found, with whatever number of bound waters that has. Ions and ligands are crossed to fill series, so many of these species would really precipitate, polymerise or react further, or form too slowly to be seen, and none of that is considered.", "series": ["Binding of C₆H₅O₇³⁻, to give M(III) with 1 × citrate, at a net charge of 0", "Binding of L, with a charge of −3, to give Ga(III) with 1 × L, at a net charge of 0", "Binding of C₆H₅O₇³⁻, to give Ga(III) with n × citrate, at a net charge of +3 − 3n"], "method": {"solvent": "There are two models of the water, both inside a continuum. The fuller one gives each solute 12 explicit outer waters, beyond any that are bound to its centre. The other has no outer waters. The continuum has no hydrogen bonds, and hydrates small or highly charged ions too weakly, so without outer waters a reaction that neutralises charge is often too favourable by many powers of ten.", "structures": "The learned potential OrbMol-v2, with a cheap continuum and corrections from DFT, searched the number of bound waters, the donors, the protons' places, the shape and the conformation. The lowest forms were then relaxed in B3LYP-D4 by PySCF, in C-PCM water with SMD's radii, with def2-SVP on H to F, def2-TZVP on heavier atoms (less the main groups' f functions), and diffuse functions on N, chalcogens and halogens. They were ranked by their free energy in ωB97M-V, the main method, less 8 kJ/mol for each bound water, which is our estimate of its gain from outer waters. The lowest was given outer waters, as were any close second and any likely form with one or two more bound waters, which may last only among outer ones. The lowest of those was then taken, by that method and the potential's vibrations, or by DFT's own where those were in doubt. It's used in every method. The model with no outer waters uses the form from which that cluster was begun, which needn't be its own lowest. Except under its clusters, a species is described below as it is with no outer waters.", "outer_waters": "The learned potential searched about 250 arrangements of the outer waters on that form, and B3LYP-D4 relaxed the whole of the likeliest cluster in which the solute keeps its protons and ligands. Its vibrations are from one-sided differences of DFT's forces, less the potential's estimate of their anharmonic error. A solute X has the chemical potential of X(H₂O)₁₂, less that of (H₂O)₁₂ at a twelfth of the liquid's concentration. One minimum so stands for the liquid's many arrangements. Bound waters may come off as it relaxes, which leaves more than 12 outer ones, and those further ones are subtracted at water's own chemical potential. The solute's conformation isn't searched again among the waters, so it may keep an inner hydrogen bond that they would really open. A free ligand, or an ion with only water's ligands, usually has the mean of two or three independent searches. Any CCSD(T) value with outer waters is ωB97M-V's, plus what CCSD(T) changes in the reaction without them, in which each proton is for this counted as H₃O⁺ less H₂O. There is none if a species has another form among the waters.", "free_energies": "All methods share the terms for nuclear motion: a rigid rotor with B3LYP-D4's unscaled harmonic vibrations, from differences of its forces, with Grimme's free-rotor entropy for modes under about 100 cm⁻¹. Small imaginary wavenumbers, which waters' nearly free turns often give, count as real. The terms include the spin's multiplicity and the symmetry number, which for a complex and its clusters is that of its donors on the nearest ideal polyhedron, halved if it's chiral and its ligand isn't. A linear complex has the whole molecule's, if that is larger. Other forms, conformers and orbital degeneracy aren't counted. Solutes are at 1 mol/L, and water is the pure liquid.", "energies": "Final energies are single points by PySCF, in the def2-TZVPD basis with density fitting, in SMD's continuum of water at 25 °C, with SMD18's radii for Br and I and at least 2 Å for each metal. Elements past Kr have def2's scalar-relativistic core potentials, and there is no other relativity, no spin–orbit coupling and no counterpoise correction. The second continuum is C-PCM, with 1.2 times the van der Waals radii (1.32 Å for H, and at least 2.4 Å for metals) and no surface tensions. The values in a vacuum are on the same structures. There most ions with two or more negative charges don't bind their last electrons, which only the basis holds in.", "water": "With outer waters, a water molecule's chemical potential is the step from (H₂O)₁₂ to (H₂O)₁₃, by the means of about 16 searches of each. Without them, it's that of one molecule in the continuum, at 55.34 mol/L.", "properties": "Charges, spins and Wiberg's bond orders are of ωB97M-V's orbitals in SMD, in intrinsic atomic orbitals that are built on the free atoms' Hartree–Fock orbitals. The frontier levels are that calculation's too, where the lowest empty one is often a diffuse state, and the dipole is about the centre of mass.", "tests": "Of 464 species that were searched again with twice the starts, 13 came out over 14 kJ/mol lower with outer waters, which is 2.5 powers of ten in a constant, and 13 as much higher. The largest fall was 25 kJ/mol. Of 925 searches of outer waters on ions that had several, 1 ended over 25 kJ/mol above their middle one, or the lower of two. Such a stray is left out, but wouldn't be noticed in a complex with a ligand, which nearly always has only one. In 189 reactions with no outer waters, ωB97M-V/def2-QZVPPD was 2.9 kJ/mol from the main method on average (4.2% of their free energies' mean size). In 189 reactions with no outer waters, ωB97M-V by Psi4 was 0.9 kJ/mol from the main method on average (1.3% of their free energies' mean size).", "runs": "The runs below include those on rival forms, whose warnings needn't apply to the forms that are used."}, "results": [{"model": "with 12 outer waters", "equation": "[Ga(H₂O)₆]³⁺ + C₆H₅O₇³⁻ ⇌ [Ga(C₆H₅O₇)(H₂O)₃] + 3 H₂O", "known_error": "Against 553 binding constants that were measured, or follow from measured constants, ωB97M-V's values with 12 outer waters were 2.5 powers of ten off on average (50% of their mean size), with a mean error of +1.8. The other methods' average misses were: PBE0-D3(BJ) 3.3, r²SCAN-D4 2.9, CCSD(T) 2.5 (on 131). Between like-charged cases that differ only in the ion or the ligand, the 2741 changes were off by 67% of their measured mean size, and 92% of the 1754 of a power of ten or more had the right sign. Within one oxidation state, the 2708 changes were off by 67% of their measured mean size, and 92% of the 1736 of a power of ten or more had the right sign. The check of ωB97M-V, whose marks were 2 powers of ten, 50% and 85%, was missed. For the 80 with a ligand that we class, like this one, as binding by three or more donors, the mean error was +6.2, with a standard deviation of 4.0. For the 7 with this case's charges, the mean error was +5.8, with a standard deviation of 2.9. For the 7 with this ion, the mean error was +3.3, with a standard deviation of 3.2. For the 14 with this ligand, the mean error was +4.2, with a standard deviation of 1.5.", "scatter": "Independent searches of one solute's outer waters scatter by about 6 kJ/mol, which here is a standard deviation of about 1.3 in the value.", "log₁₀ K of binding": {"ωB97M-V": 14.6, "PBE0-D3(BJ)": 17.2, "r²SCAN-D4": 15.9}, "agreement": "The 3 methods agree in sign, and span 2.6, or 18% of ωB97M-V's value. They share the structures and the model of the water, whose errors aren't in that spread."}, {"model": "with no outer waters", "equation": "[Ga(H₂O)₆]³⁺ + C₆H₅O₇³⁻ ⇌ [Ga(C₆H₅O₇)(H₂O)₃] + 3 H₂O", "known_error": "Against 553 binding constants that were measured, or follow from measured constants, ωB97M-V's values with no outer waters were 9.3 powers of ten off on average (185% of their mean size), with a mean error of +9.3. The other methods' average misses were: PBE0-D3(BJ) 10.0, r²SCAN-D4 10.1, LC-ωPBE-D3(BJ) 10.4, CCSD(T) 9.1 (on 188). Between like-charged cases that differ only in the ion or the ligand, the 2741 changes were off by 121% of their measured mean size, and 93% of the 1754 of a power of ten or more had the right sign. Within one oxidation state, the 2708 changes were off by 120% of their measured mean size, and 93% of the 1736 of a power of ten or more had the right sign. The check of ωB97M-V, whose marks were 2 powers of ten, 50% and 85%, was missed. For the 80 with a ligand that we class, like this one, as binding by three or more donors, the mean error was +16.8, with a standard deviation of 9.9. For the 7 with this case's charges, the mean error was +27.5, with a standard deviation of 6.1. For the 7 with this ion, the mean error was +16.2, with a standard deviation of 8.6. For the 14 with this ligand, the mean error was +14.1, with a standard deviation of 5.5.", "log₁₀ K of binding": {"ωB97M-V": 36.2, "PBE0-D3(BJ)": 37.3, "r²SCAN-D4": 36.6, "LC-ωPBE-D3(BJ)": 37.8}, "agreement": "The 4 methods agree in sign, and span 1.6, or 4% of ωB97M-V's value. They share the structures and the model of the water, whose errors aren't in that spread.", "in_another_continuum": {"ωB97M-V in C-PCM": 55.0}}], "free_energy's_parts_kJ_per_mol": {"ωB97M-V energy in a vacuum": -3375.1, "ωB97M-V SMD solvation": 3209.7, "B3LYP-D4 nuclear motion, with spin and symmetry": -41.5, "total with no outer waters": -206.8, "ωB97M-V change to the model with outer waters": 123.7, "total with 12 outer waters": -83.2}, "species": [{"species": "[Ga(H₂O)₆]³⁺", "spin": "singlet", "coordination_number": 6, "shape": "octahedral", "bonds_to_the_centre": [{"donor": "H₂O", "B3LYP-D4_lengths_Å": [1.991, 1.992, 1.993, 1.997, 1.997, 1.997], "ωB97M-V_bond_orders": [0.4, 0.4, 0.4, 0.41, 0.41, 0.41]}], "ωB97M-V_charges_e": {"Ga": 1.45, "H₂O, on average": 0.26}, "most_positive_proton": {"on": "O", "ωB97M-V_charge_e": 0.459, "B3LYP-D4_bond_length_Å": 0.974}, "ωB97M-V_levels_eV": {"highest filled": -13.334, "lowest empty": 0.024}, "ωB97M-V_dipole_D": 5.44, "ωB97M-V_SMD_solvation_energy_kJ_per_mol": -2002.0, "B3LYP-D4_zero_point_energy_kJ_per_mol": 399.4, "symmetry_number": 24, "searched": {"relaxations by the learned potential": 264, "constitutions ranked by DFT": 7, "forms that DFT began to relax": 4}, "its_clusters_with_outer_waters": [{"hydrogen_bonds_given_to_the_outer_waters": 12, "hydrogen_bonds_taken_from_them": 1, "ωB97M-V_charge_on_them_e": 1.03, "B3LYP-D4_bonds_to_the_centre_Å": {"H₂O": [1.981, 1.985, 1.989, 1.994, 2.031, 2.034]}, "ωB97M-V_chemical_potential_less_that_with_no_outer_waters_kJ_per_mol": -91.6}, {"hydrogen_bonds_given_to_the_outer_waters": 12, "hydrogen_bonds_taken_from_them": 2, "ωB97M-V_charge_on_them_e": 1.04, "B3LYP-D4_bonds_to_the_centre_Å": {"H₂O": [1.981, 1.982, 1.991, 1.997, 2.013, 2.026]}, "ωB97M-V_chemical_potential_less_that_with_no_outer_waters_kJ_per_mol": -92.7}, {"hydrogen_bonds_given_to_the_outer_waters": 12, "hydrogen_bonds_taken_from_them": 1, "ωB97M-V_charge_on_them_e": 1.04, "B3LYP-D4_bonds_to_the_centre_Å": {"H₂O": [1.988, 1.988, 1.991, 1.993, 2.008, 2.031]}, "ωB97M-V_chemical_potential_less_that_with_no_outer_waters_kJ_per_mol": -103.5}]}, {"species": "C₆H₅O₇³⁻", "spin": "singlet", "the_ligands'_movable_protons_are_on": {"alcohol O": 1}, "most_positive_proton": {"on": "O", "ωB97M-V_charge_e": 0.385, "B3LYP-D4_bond_length_Å": 0.98}, "ωB97M-V_most_negative_donor's_charge_e": -0.79, "ωB97M-V_levels_eV": {"highest filled": -9.117, "lowest empty": 1.081}, "ωB97M-V_dipole_D": 4.81, "ωB97M-V_SMD_solvation_energy_kJ_per_mol": -1658.4, "B3LYP-D4_zero_point_energy_kJ_per_mol": 300.8, "symmetry_number": 1, "searched": {"relaxations by the learned potential": 264, "constitutions ranked by DFT": 3, "forms that DFT began to relax": 4}, "its_clusters_with_outer_waters": [{"hydrogen_bonds_given_to_the_outer_waters": 0, "hydrogen_bonds_taken_from_them": 10, "ωB97M-V_charge_on_them_e": -0.82, "ωB97M-V_chemical_potential_less_that_with_no_outer_waters_kJ_per_mol": -39.9}, {"hydrogen_bonds_given_to_the_outer_waters": 0, "hydrogen_bonds_taken_from_them": 12, "ωB97M-V_charge_on_them_e": -0.9, "ωB97M-V_chemical_potential_less_that_with_no_outer_waters_kJ_per_mol": -43.4}, {"hydrogen_bonds_given_to_the_outer_waters": 0, "hydrogen_bonds_taken_from_them": 12, "ωB97M-V_charge_on_them_e": -0.86, "ωB97M-V_chemical_potential_less_that_with_no_outer_waters_kJ_per_mol": -43.7}]}, {"species": "[Ga(C₆H₅O₇)(H₂O)₃]", "spin": "singlet", "coordination_number": 6, "shape": "octahedral", "opposite_each_other": ["H₂O and alcohol O of C₆H₅O₇", "H₂O and carboxyl O (like atom 2) of C₆H₅O₇", "H₂O and carboxyl O (like atom 4) of C₆H₅O₇"], "bonds_to_the_centre": [{"donor": "alcohol O of C₆H₅O₇", "B3LYP-D4_lengths_Å": [1.907], "ωB97M-V_bond_orders": [0.5]}, {"donor": "carboxyl O (like atom 4) of C₆H₅O₇", "B3LYP-D4_lengths_Å": [1.959], "ωB97M-V_bond_orders": [0.46]}, {"donor": "carboxyl O (like atom 2) of C₆H₅O₇", "B3LYP-D4_lengths_Å": [1.975], "ωB97M-V_bond_orders": [0.43]}, {"donor": "H₂O", "B3LYP-D4_lengths_Å": [2.031, 2.033, 2.066], "ωB97M-V_bond_orders": [0.37, 0.37, 0.35]}], "ωB97M-V_charges_e": {"Ga": 1.32, "C₆H₅O₇": -2.02, "H₂O, on average": 0.23}, "the_ligands'_movable_protons_are_on": {"carboxyl O (like atom 4)": 1}, "most_positive_proton": {"on": "O", "ωB97M-V_charge_e": 0.451, "B3LYP-D4_bond_length_Å": 0.973}, "ωB97M-V_levels_eV": {"highest filled": -9.747, "lowest empty": 0.455}, "ωB97M-V_dipole_D": 25.88, "ωB97M-V_SMD_solvation_energy_kJ_per_mol": -358.3, "B3LYP-D4_zero_point_energy_kJ_per_mol": 510.9, "symmetry_number": 0.5, "searched": {"relaxations by the learned potential": 924, "constitutions ranked by DFT": 96, "forms that DFT began to relax": 23}, "other_forms": [{"form": "[Ga(C₆H₆O₇)(OH)(H₂O)]", "spin": "singlet", "shape": "trigonal bipyramidal", "donors": {"alcohol OH of C₆H₆O₇": 1, "carboxyl O (like atom 4) of C₆H₆O₇": 1, "carboxyl O (like atom 2) of C₆H₆O₇": 1, "OH": 1, "H₂O": 1}, "the_ligands'_movable_protons_are_on": {"alcohol O, bound to the centre": 1, "carboxyl O (like atom 4)": 1}, "free_energy_above_it_with_no_outer_waters_kJ_per_mol": {"ωB97M-V": 20.4, "PBE0-D3(BJ)": 18.4, "r²SCAN-D4": 27.2, "LC-ωPBE-D3(BJ)": 16.8}}], "B3LYP-D4_harmonic_wavenumbers_cm⁻¹": "56 58 75 76 91 104 113 122 139 148 161 184 188 216 222 235 238 266 286 310 330 343 363 369 403 425 441 470 491 511 523 545 571 600 630 682 712 722 729 742 753 827 857 901 906 939 954 1042 1067 1098 1168 1202 1269 1296 1319 1340 1363 1375 1394 1400 1525 1587 1591 1620 1633 1680 1743 2716 3056 3059 3120 3161 3722 3725 3728 3794 3798 3801", "B3LYP-D4_atoms_Å": "Ga 0.000 0.000 0.000; O 1.560 0.330 1.045; C 2.541 -0.588 0.582; C 3.934 -0.082 0.996; C 4.225 1.352 0.594; O 3.193 2.183 0.620; O 5.343 1.750 0.300; C 2.286 -1.979 1.195; C 0.892 -2.587 1.030; O 0.729 -3.769 1.360; O -0.092 -1.868 0.584; C 2.436 -0.699 -0.974; O 3.391 -1.072 -1.656; O 1.272 -0.402 -1.456; H 3.991 -0.112 2.097; H 4.726 -0.730 0.604; H 2.453 -1.900 2.282; H 3.017 -2.708 0.816; O -1.540 -0.354 -1.279; O -1.353 0.460 1.443; O -0.134 2.000 -0.500; H 2.360 1.629 0.841; H -2.344 0.182 -1.157; H -1.315 -0.301 -2.225; H -1.935 1.225 1.293; H -1.924 -0.274 1.729; H -0.692 2.216 -1.268; H 0.732 2.410 -0.670", "its_clusters_with_outer_waters": [{"hydrogen_bonds_given_to_the_outer_waters": 6, "hydrogen_bonds_taken_from_them": 5, "ωB97M-V_charge_on_them_e": 0.15, "B3LYP-D4_bonds_to_the_centre_Å": {"alcohol O of C₆H₅O₇": [1.927], "carboxyl O (like atom 4) of C₆H₅O₇": [1.993], "carboxyl O (like atom 2) of C₆H₅O₇": [2.008], "H₂O": [1.971, 2.0, 2.043]}, "ωB97M-V_chemical_potential_less_that_with_no_outer_waters_kJ_per_mol": -41.6}], "the_first_cluster's_B3LYP-D4_atoms_Å": "Ga 0.000 0.000 0.000; O 1.689 0.067 0.925; C 2.411 -1.110 0.607; C 3.905 -0.864 0.877; C 4.471 0.383 0.227; O 3.623 1.356 -0.045; O 5.669 0.520 -0.002; C 1.907 -2.280 1.470; C 0.404 -2.532 1.478; O -0.030 -3.467 2.174; O -0.390 -1.793 0.777; C 2.177 -1.438 -0.904; O 2.942 -2.177 -1.525; O 1.124 -0.884 -1.409; H 4.039 -0.724 1.963; H 4.516 -1.725 0.581; H 2.198 -2.088 2.515; H 2.396 -3.222 1.176; O -1.607 -0.165 -1.129; O -0.971 0.812 1.548; O 0.369 1.833 -0.826; H 2.700 1.066 0.280; H -2.519 -0.279 -0.730; H -1.653 0.474 -1.884; H -0.987 1.791 1.612; H -1.807 0.399 1.909; H 0.209 2.577 -0.187; H -0.119 2.005 -1.662; O 0.014 -0.940 -3.900; H -0.700 -1.605 -3.735; H 0.535 -0.959 -3.062; O 6.280 3.173 0.688; H 6.134 2.280 0.303; H 5.978 3.789 0.004; O -3.108 -0.457 2.466; H -2.939 -1.427 2.633; H -3.584 -0.119 3.240; O 1.899 2.123 2.784; H 1.880 1.304 2.241; H 2.829 2.443 2.745; O -1.048 1.457 -3.166; H -1.633 1.906 -3.794; H -0.673 0.664 -3.630; O -2.514 -3.108 -0.585; H -1.757 -2.722 -0.094; H -3.208 -2.430 -0.481; O 4.527 3.013 2.835; H 5.132 3.126 2.062; H 4.686 3.784 3.399; O -3.965 -0.681 -0.085; H -3.842 -0.517 0.882; H -4.740 -0.170 -0.361; O -0.013 3.344 1.339; H -0.167 4.284 1.512; H 0.750 3.056 1.913; O -2.697 -3.109 2.693; H -3.147 -3.428 1.894; H -1.738 -3.273 2.502; O -1.884 -2.866 -3.294; H -2.098 -2.939 -2.330; H -2.741 -2.733 -3.727; O 1.618 -1.663 -6.020; H 1.031 -1.395 -5.272; H 1.355 -1.089 -6.755"}], "run_times": ["a search by a learned potential (OrbMol-v2, with a cheap continuum), with single points by B3LYP-D4 in C-PCM water in PySCF, 2 runs (3 to 22 atoms): 18 to 231 s each on 8 vCPUs (AMD EPYC).", "relaxation of the likeliest forms by B3LYP-D4 in C-PCM water, in PySCF, 2 runs (18 to 19 atoms): 287 to 375 s each on 8 vCPUs (AMD EPYC).", "a search by a learned potential (OrbMol-v2, with a cheap continuum), with single points and forces by B3LYP-D4 in C-PCM water in PySCF (22 atoms): 124 s on 8 vCPUs (Intel Xeon).", "relaxation of the likeliest forms by B3LYP-D4 in C-PCM water, in PySCF (3 atoms): 17 s on 4 vCPUs (AMD EPYC).", "vibrations by B3LYP-D4 in C-PCM water, in PySCF (3 atoms): 5 s on 4 vCPUs (AMD EPYC).", "def2-TZVPD single points in PySCF, in four functionals in SMD water, and in ωB97M-V also in C-PCM and a vacuum, 8 runs (3 to 19 atoms): 11 to 808 s each on 4 vCPUs (AMD EPYC, Intel Xeon).", "vibrations by B3LYP-D4 in C-PCM water, in PySCF, 4 runs (18 to 28 atoms): 273 to 1,471 s each on 16 vCPUs (AMD EPYC, Intel Xeon).", "a search of outer waters by a learned potential (OrbMol-v2, with a cheap continuum), 7 runs (54 to 64 atoms): 715 to 1,865 s each on 32 vCPUs (AMD EPYC, Intel Xeon).", "relaxation with outer waters by B3LYP-D4 in C-PCM water, in PySCF, 6 runs (54 to 55 atoms): 632 to 1,029 s each on 16 vCPUs (AMD EPYC, Intel Xeon).", "vibrations with outer waters by B3LYP-D4 in C-PCM water, in PySCF, 16 runs (54 to 64 atoms): 1,542 to 5,776 s each on 32 vCPUs (AMD EPYC, Intel Xeon).", "def2-TZVPD single points in PySCF, in three functionals in SMD water, 3 runs (55 atoms): 912 to 1,044 s each on 16 vCPUs (AMD EPYC).", "a search by a learned potential (OrbMol-v2, with a cheap continuum), with single points by B3LYP-D4 in C-PCM water in PySCF, 2 runs (18 to 31 atoms): 146 to 754 s each on 16 vCPUs (AMD EPYC, Intel Xeon).", "def2-TZVPD single points in PySCF, in three functionals in SMD water, 3 runs (54 atoms): 712 to 815 s each on 32 vCPUs (AMD EPYC).", "relaxation of the likeliest forms by B3LYP-D4 in C-PCM water, in PySCF, 3 runs (31 atoms): 1,205 to 1,843 s each on 16 vCPUs (AMD EPYC).", "a search by a learned potential (OrbMol-v2, with a cheap continuum), with single points and forces by B3LYP-D4 in C-PCM water in PySCF, 2 runs (31 to 34 atoms): 1,331 to 1,447 s each on 16 vCPUs (AMD EPYC).", "def2-TZVPD single points in PySCF, in four functionals in SMD water, and in ωB97M-V also in C-PCM and a vacuum, 10 runs (25 to 31 atoms): 833 to 1,620 s each on 8 vCPUs (AMD EPYC, Intel Xeon).", "relaxation with outer waters by B3LYP-D4 in C-PCM water, in PySCF (64 atoms): 940 s on 32 vCPUs (AMD EPYC).", "def2-TZVPD single points in PySCF, in three functionals in SMD water (64 atoms): 1,246 s on 60 vCPUs (AMD EPYC)."]}